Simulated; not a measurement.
{"formula": "FeSi2", "space_group": "Cmce", "property": "point defect", "of": {"defect": "As on Si's site", "site": ["Si", "16g", 0.1282, 0.2265, 0.4506]}, "method": {"name": "r²SCAN supercell at one k-point, searched from several starting structures in PBEsol, corrected for its size, and set against HSE06's band edges, with the energies of the states that are stable or nearly so from a larger supercell of 144 atoms", "program": "VASP 6.6.1, with our DFT code for the band edges and the permittivity, and pydefect 0.10.1 for the correction", "known_error": "Twenty donors' levels were 0.15 eV from measured ones on average, but the seven deeper than 0.1 eV were 0.4 off and the worst 1.4; formation energies were 0.5 eV off for Schottky and Frenkel pairs, nearly all in halides, and a like calculation of neutral oxygen vacancies was 0.8 eV off; those tests had no larger supercell."}, "notes": ["This method has missed carriers that trap themselves on low-spin Co in its oxides, so it may miss one on Fe here, and a level near a band edge may in truth be deeper.", "The remaining notes are on the crystal's structure and ground state.", "In an intermetallic compound, boride, carbide or silicide of a transition metal, the gap in r²SCAN can be too wide as well as too narrow."], "caution": "Some of these results are doubtful; see the notes after them.", "values": {"host_band_gap_eV": 1.6, "stable_charges": null, "transition_levels": [{"charges": "+1/0", "above_valence_band_eV": null, "below_conduction_band_eV": null}], "formation_energy_with_fermi_level_at_valence_band_top_eV": {"+1": 0.23, "0": null}, "formation_energy_with_fermi_level_in_mid_gap_eV": 1.03, "growth_for_these_energies": {"favours_the_defect": "most", "chemical_potentials_from_elements_at_0_K_eV": {"As": -0.04, "Si": -0.26}, "in_equilibrium_with": ["solid FeAs₂ from the Materials Project"]}, "unpaired_electrons": {"+1": 0, "0": 1}}, "structure": {"cell": {"a": 9.815, "b": 7.704, "c": 7.755}, "sites": [["Fe", "8d", 0.2168, 0, 0], ["Fe", "8f", 0, 0.1932, 0.1878], ["Si", "16g", 0.1267, 0.0444, 0.727], ["Si", "16g", 0.1282, 0.2265, 0.4506]], "relaxed_in": "r²SCAN", "starting_structure": "a measured one from the Crystallography Open Database"}, "ground_state": {"method": "r²SCAN", "program": "our DFT code", "energy_above_hull_meV_per_atom": 0, "magnetic_order": "none"}, "notes_on_the_results": {"notes": ["Charges from +1 to −1 were calculated, in a supercell of 72 atoms whose images lie 9.8 Å apart. There, at one mean-value k-point, away from Γ, VASP relaxed 38 defect structures with PBEsol, and then, with r²SCAN, the best at each charge that the defect held. A relaxation stops, often at its first step in the second functional, once it is predicted to gain under 4 meV more in the first or 8 meV in the second, and that gain is counted. One that runs out of steps may have up to 50 meV left. The size correction (after Kumagai and Oba) uses a static permittivity of 38 to 40 by axis. Each of two sites of Si had its own search through the charges. The numbers here are for the site Si2, on which the defect costs least in r²SCAN, to within 0.05 eV, at a charge of −1.", "Aligned by the mean electrostatic potential, HSE06's valence-band top lies 0.30 eV below r²SCAN's, and its conduction-band bottom 0.38 eV above r²SCAN's, whose gap is 0.92 eV with the supercell's settings. Unless it is said below, a deep level stays put while those edges move, so its depth changes by that edge's shift.", "With r²SCAN, VASP also relaxed the states that are stable or nearly so in a larger supercell, of 144 atoms whose images lie 12.5 Å apart, and corrected them likewise. That changed their energies by 0.00 eV at +1, −0.04 eV at 0 and −0.11 eV at −1. The results include those changes, while the structures, the relaxation that follows a capture and any other state's energy are the first cell's. Counting from the valence-band top, the first cell alone gave (+1/−1) at 1.19 eV. Not all of that is settled.", "It isn't clear whether one of its orbitals shifts with a band edge from r²SCAN to HSE06, which leaves its acceptor level (between 1.14 and 1.60 eV above the valence-band top) unsettled.", "At a charge of +1, it has 4 Fe at 2.32 to 2.39 Å and 5 Si at 2.52 to 2.64 Å, where Si had 4 Fe at 2.31 to 2.41 Å and 5 Si at 2.47 to 2.56 Å. At a charge of −1, it has 4 Fe at 2.33 to 2.45 Å and 5 Si at 2.52 to 2.63 Å, where Si had 4 Fe at 2.31 to 2.41 Å and 5 Si at 2.47 to 2.56 Å.", "At a charge of −1 the defect can capture a hole from the valence-band top, which frees 0.86 eV. Its luminescence isn't settled, since its level (0/−1) turns on whether one of its orbitals moves with a band edge, which is in doubt, so these numbers are only for information. The atoms then move, by 1.5 amu^½ Å in mass-weighted distance, and give 0.14 eV to phonons, so the emission peaks at 0.72 eV. Of that relaxation, 0.04 eV is the correction for the cell's size, mostly for the ions' polarisation beyond it. The motion and its forces are only those within the cell. By the forces that set off that motion, the phonons' mean energy is 37 meV, and so the Huang–Rhys factor is 3.8. That makes the band 0.17 eV wide at half its height in the cold, and 0.22 eV at 300 K. The two states' parabolas cross 0.94 eV up, which is the classical barrier to capture without light. Any error in HSE06's gap passes into these energies. This capture is at the level (0/−1), 0.86 eV above the valence-band top and 0.73 eV below the conduction-band bottom. That isn't among the levels above, since the state at a charge of 0 misses being stable by 0.28 eV where it comes nearest. In that state, with one unpaired electron and 57% of the atoms' spin on three Fe, it has 4 Fe at 2.32 to 2.40 Å and 5 Si at 2.51 to 2.64 Å, where Si had 4 Fe at 2.31 to 2.41 Å and 5 Si at 2.47 to 2.56 Å.", "The levels on the other site are only for information, and are from r²SCAN's energies in the first supercell, counted from HSE06's valence-band top. On Si1 it costs 0.14 eV more in mid-gap, and has (+1/0) at 1.47 eV.", "The charge 0 misses being stable by 0.28 eV. But its electron is taken to move with the conduction-band bottom from r²SCAN to HSE06, which adds 0.38 eV, while those at −1 aren't, in much the same structure. So it may be stable, and its energy and levels aren't settled. Whether a charge more negative than 0 is stable isn't known, since that turns on an energy that this method can't give.", "These numbers aren't settled, and are only for information. The charges that came out stable are +1 and −1. With the Fermi level at the valence-band top, the formation energy came out at 1.65 eV at a charge of 0 and 2.51 eV at −1. Counted from the valence-band top, the runs put the level (+1/−1) at 1.14 eV.", "Only the nearest neighbours are listed, so longer bonds may be left out. An element's sites are numbered in the order in which the structure lists them. HSE06 may make the gap of a non-magnetic compound of Fe far too wide, as it does pyrite's by over 1 eV, so levels may lie nearer one edge or both than is given. The edges' error also passes into the formation energies of charged states, and of those with a shallow or localised carrier."]}, "run_times": {"this_property": ["Our DFT code, r²SCAN single point (24 atoms, 36 k-points): 13 s on 4 vCPUs (AMD EPYC).", "Our DFT code, HSE06 single point with band energies (24 atoms, 64 k-points, bands at 4 k-points): 3.9 min on 16 vCPUs (AMD EPYC).", "Our DFT code, r²SCAN single point with band energies (24 atoms, 64 k-points, bands at 4 k-points): 18 s on 4 vCPUs (AMD EPYC).", "Our DFT code, r²SCAN DFPT Γ-point phonons, permittivity and Born charges with their ground state (24 atoms, 72 k-points, further k-points of its own for the field's response): 91 s on 16 vCPUs (AMD EPYC).", "pydefect, finite-size charge corrections, 41 runs: 2 to 5 s each on 4 vCPUs, summing to 1.8 min.", "Its runs, timed or not, include those on the perfect crystal, and any on an element, but not those behind its hull of competing phases."]}}